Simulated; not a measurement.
{"material": "I4/mmm In(110) on Cmc2₁ Ge₂ON₂(110)", "family": "metals on semiconductors and insulators", "design": {"substrate": "Ge2ON2", "film": "In", "fit": 1}, "method": "One abrupt interface between two stoichiometric slabs in vacuum, at 0 K, with the film strained to the substrate. Indices are on the axes of each space group's standard setting. Each crystal was relaxed beforehand in r²SCAN+rVV10 in VASP. The learned potential PET-MAD ranked its faces and endings, and with D3 chose the arrangement, and but for magnetic metals and some other magnets set the film's thinning and inner displacements and each slab's far face, which DFT holds as they are. r²SCAN+rVV10 in our DFT code (PAW, 480 eV, dipole correction) relaxed up to 6 Å on each side of the interface, and the same atoms of each slab alone, for up to three pairs of endings. The values are those of the pair with the highest work of separation less the cost of its two cuts, which is the potential's less what the bare slabs gain in DFT. Band edges are those of the unstrained bulk crystals in HSE06, plus any spin–orbit shift from r²SCAN in VASP, lined up by the atoms' potentials in each slab's middle, and followed to the interface along any field there.", "check_against_measurements": {"summary": "The barriers were compared with published measurements on 249 pairs, whatever face was measured and with a pair's two barriers related by its measured gap, and were 0.45 eV off for electrons and 0.53 for holes (root mean square), with the largest misses on wide gaps. Their differences between two substrates under one metal beat predicting none, though for electrons only narrowly without the gaps of over 5 eV, but those between two metals on one substrate didn't: they were 0.44 eV off against 0.38, though 70% of those measured at 0.2 eV or more had the right sign. The works were compared with those of 62 pairs, mostly from liquid drops on ceramics or glass and then raised by 28% (the median by which the solid metals' calculated surface energies exceed their liquids' measured surface tensions), and were 0.76 J/m² too high on average, most of all on nitrides, SiC and diamond, and their differences were worse than predicting none (1.04 against 0.54 J/m²). The dipole is unchecked. Where two metals' barriers were calculated to differ by 0.65 eV or more, the measured difference was typically a third of that, so a ranking of metals is the calculation's, and may not hold in real contacts. The 25 electron barriers that were calculated at 0.6 eV or less, with 1.5 eV or more for holes, were 0.5 eV too low on average. About a fifth of the library was added after this comparison: most of its magnets, ordered alloys and semimetals, every crystal of over 24 atoms, and those with Pr, Nd or a noble gas. Eleven electron barriers with those metals, seven of them Cr's, were then 0.77 eV off, or 0.43 without Cr on BN, which was 2.2 eV too low. Three more were stopped unfinished.", "properties": {"electron barrier": {"bar": "missed, with an error in a change of substrate of 0.63 eV, against a bar of 0.40 and 1.31 for predicting no change", "least_change_taken_as_resolved": "0.65 eV"}, "hole barrier": {"bar": "missed, with an error in a change of substrate of 0.80 eV, against a bar of 0.40 and 1.71 for predicting no change", "least_change_taken_as_resolved": "0.8 eV"}}, "failed": {"a barrier's change between two metals on one substrate": "an error of 0.44 eV, against a bar of 0.40 and 0.38 for predicting no change", "work of separation": "an error in a change of 1.04 J/m², against a bar of 0.45 and 0.54 for predicting no change"}}, "warnings": ["Nothing tests how far the two crystals would react in time, or whether this interface could be grown. Other faces, endings or oxygen contents can give very different values."], "caution": "Some of these results are doubtful; see the notes after them.", "substrate": {"formula": "Ge2ON2", "space_group": "Cmc2_1", "face": "(110)", "cells_in_the_ending": 1, "outer_planes_before_relaxing": "GeN, O at 0.4 Å, GeN at 1.4 Å, GeN at 1.9 Å", "on_the_relaxed_bare_face": "each element's outermost atom lies at a depth of 0.0 Å for N, 0.4 Å for Ge and 0.4 Å for O", "hse06_gap_eV": 4.46, "r2scan_rvv10_gap_without_spin_orbit_coupling_eV": 3.38, "spin_orbit_coupling_included": true, "bare_ionisation_energy_eV": 7.93, "bare_electron_affinity_eV": 3.47}, "film": {"formula": "In", "space_group": "I4/mmm", "face": "(110)", "cells_in_the_ending": 1, "outer_planes_before_relaxing": "In, In at 2.3 Å", "note": "The lattice lengths are the unstrained crystal's, and the bare levels the strained film's.", "bare_work_function_eV": 4.09}, "fit": "5 cells of In(110) on 2 of Ge₂ON₂(110), with [1-1-3] along [1-12], in 55.9 Å² and 105 atoms; the film is strained by +3.8% and −2.5% in the plane and −1.0% along its normal", "values": {"electron_barrier_eV": 1.05, "hole_barrier_eV": 3.41, "work_of_separation_J_per_m2": 1.57, "shortest_distance_across_A": 2.14, "interface_dipole_eV": -0.43}, "standard_errors": {}, "definitions": {"electron_barrier_eV": "The substrate's conduction edge less the Fermi level.", "hole_barrier_eV": "The Fermi level less the substrate's valence edge.", "work_of_separation_J_per_m2": "The energy to part the interface into two relaxed slabs, with the film still strained.", "shortest_distance_across_A": "The shortest distance between an atom of the substrate and one of the film.", "interface_dipole_eV": "How far joining raises the film's levels against the substrate's, from where a common vacuum level puts them."}, "search": ["the learned potential PET-MAD, with D3's dispersion, relaxed 32 placings, and has a work of separation of 1.55 J/m² for this one", "Ge₂ON₂ ends, before relaxing and in one cell of its face, in GeN, O at 0.4 Å, GeN at 1.4 Å, GeN at 1.9 Å"], "other_endings": [], "bonding": "shortest distance across 2.14 Å (In–N, the film's atom first); contacts within 1.17 times their covalent radii and 0.7 Å of both atoms' shortest: In–N 3.6 per nm² at 2.14–2.35 Å, In–O 3.6 per nm² at 2.29–2.32 Å, In–Ge 3.6 per nm² at 2.71–2.73 Å", "structure": {"cell_A": [[5.109, 5.467, 0.0], [-5.109, 5.467, 0.0], [0.0, 0.0, 43.2]], "symbols": "N Ge O N Ge Ge N O Ge N N Ge O N Ge Ge N O Ge N N Ge O N Ge Ge N O Ge N N Ge O N Ge Ge N O Ge N N Ge O N Ge Ge N O Ge N N Ge O N Ge Ge N O Ge N N Ge O N Ge Ge N O Ge N N Ge O N Ge Ge N O Ge N In In In In In In In In In In In In In In In In In In In In In In In In In", "substrate_atoms": 80, "positions_from_the_learned_potential_A": [[0.73, 2.43, 6.9], [2.36, 2.77, 7.32], [3.08, 4.34, 7.33], [-1.76, 7.02, 8.17], [0.05, 1.74, 8.4], [2.57, 5.45, 8.65], [-4.33, 5.57, 8.91], [0.38, 2.78, 9.82], [0.02, 4.46, 10.16], [3.33, 4.81, 10.18], [0.78, 4.81, 11.79], [2.57, 5.13, 11.81], [-2.09, 6.79, 12.22], [3.33, 4.02, 13.06], [0.02, 4.19, 13.33], [-2.54, 7.89, 13.52], [0.78, 2.59, 13.79], [0.46, 5.3, 14.63], [0.02, 1.48, 15.04], [-1.78, 7.27, 15.06], [0.78, 1.79, 16.67], [-2.54, 7.58, 16.7], [3.02, 3.77, 17.11], [-1.78, 6.47, 17.94], [0.02, 1.17, 18.22], [2.57, 4.87, 18.4], [0.78, 5.04, 18.68], [0.46, 2.27, 19.52], [0.02, 3.93, 19.93], [3.33, 4.23, 19.97], [0.78, 4.28, 21.55], [2.56, 4.67, 21.56], [-2.2, 6.39, 21.9], [3.29, 3.65, 23.0], [0.04, 3.7, 23.09], [-2.55, 7.38, 23.32], [0.77, 2.13, 23.63], [0.55, 4.88, 24.36], [-0.02, 1.12, 25.01], [-1.8, 6.64, 24.81], [0.73, 7.9, 6.9], [2.36, 8.23, 7.32], [-2.03, 4.34, 7.33], [3.35, 7.02, 8.17], [0.05, 7.2, 8.4], [-2.54, 5.45, 8.65], [0.78, 5.57, 8.91], [0.38, 8.25, 9.82], [0.02, 9.93, 10.16], [-1.78, 4.81, 10.18], [-4.33, 4.81, 11.79], [-2.54, 5.13, 11.81], [3.02, 6.79, 12.22], [-1.78, 4.02, 13.06], [0.02, 9.66, 13.33], [2.57, 7.89, 13.52], [0.78, 8.06, 13.79], [-4.65, 5.3, 14.63], [0.02, 6.95, 15.04], [3.33, 7.27, 15.06], [0.78, 7.26, 16.67], [2.57, 7.58, 16.7], [-2.09, 3.77, 17.11], [3.33, 6.47, 17.94], [0.02, 6.64, 18.22], [-2.54, 4.87, 18.4], [-4.33, 5.04, 18.68], [0.46, 7.74, 19.52], [0.02, 9.4, 19.93], [-1.78, 4.26, 19.98], [0.77, 9.79, 21.56], [-2.55, 4.69, 21.57], [2.85, 6.39, 21.78], [-1.82, 3.63, 22.98], [0.04, 9.21, 23.11], [2.55, 7.36, 23.23], [0.76, 7.61, 23.56], [-4.53, 4.87, 24.41], [0.06, 6.6, 24.97], [3.29, 6.57, 24.66], [2.9, 5.91, 36.3], [0.85, 7.0, 33.97], [2.9, 5.92, 31.67], [0.46, 6.69, 27.65], [2.58, 4.67, 25.32], [-0.17, 4.82, 36.3], [-2.21, 5.91, 33.97], [-0.17, 4.82, 31.67], [-2.38, 5.93, 29.54], [-0.93, 4.04, 27.77], [-3.23, 3.73, 36.3], [-0.17, 10.28, 33.97], [-3.23, 3.73, 31.67], [-0.21, 9.52, 29.02], [-2.49, 4.52, 25.35], [-1.19, 8.1, 36.3], [1.88, 3.72, 33.97], [-1.19, 8.1, 31.67], [1.73, 4.05, 29.43], [-2.18, 7.91, 26.97], [0.86, 1.54, 36.3], [-1.19, 2.63, 33.97], [0.85, 1.54, 31.67], [2.75, 7.42, 29.19], [0.3, 1.26, 27.72]], "relaxed_positions_A": [[0.73, 2.43, 6.9], [2.36, 2.77, 7.32], [3.08, 4.34, 7.33], [-1.76, 7.02, 8.17], [0.05, 1.74, 8.4], [2.57, 5.45, 8.65], [-4.33, 5.57, 8.91], [0.38, 2.78, 9.82], [0.02, 4.46, 10.16], [3.33, 4.81, 10.18], [0.78, 4.81, 11.79], [2.57, 5.13, 11.81], [-2.09, 6.79, 12.22], [3.33, 4.02, 13.06], [0.02, 4.19, 13.33], [-2.54, 7.89, 13.52], [0.78, 2.59, 13.79], [0.46, 5.3, 14.63], [0.02, 1.48, 15.04], [-1.78, 7.27, 15.06], [0.78, 1.79, 16.67], [-2.54, 7.58, 16.7], [3.02, 3.77, 17.11], [-1.78, 6.47, 17.94], [0.02, 1.17, 18.22], [2.57, 4.87, 18.4], [0.78, 5.04, 18.68], [0.46, 2.27, 19.52], [0.02, 3.93, 19.93], [3.33, 4.24, 19.96], [0.78, 4.24, 21.55], [2.57, 4.62, 21.58], [-2.2, 6.34, 21.93], [3.3, 3.58, 22.95], [0.03, 3.66, 23.1], [-2.54, 7.35, 23.34], [0.77, 2.1, 23.65], [0.56, 4.86, 24.34], [-0.02, 1.05, 25.0], [-1.8, 6.61, 24.84], [0.73, 7.9, 6.9], [2.36, 8.23, 7.32], [-2.03, 4.34, 7.33], [3.35, 7.02, 8.17], [0.05, 7.2, 8.4], [-2.54, 5.45, 8.65], [0.78, 5.57, 8.91], [0.38, 8.25, 9.82], [0.02, 9.93, 10.16], [-1.78, 4.81, 10.18], [-4.33, 4.81, 11.79], [-2.54, 5.13, 11.81], [3.02, 6.79, 12.22], [-1.78, 4.02, 13.06], [0.02, 9.66, 13.33], [2.57, 7.89, 13.52], [0.78, 8.06, 13.79], [-4.65, 5.3, 14.63], [0.02, 6.95, 15.04], [3.33, 7.27, 15.06], [0.78, 7.26, 16.67], [2.57, 7.58, 16.7], [-2.09, 3.77, 17.11], [3.33, 6.47, 17.94], [0.02, 6.64, 18.22], [-2.54, 4.87, 18.4], [-4.33, 5.04, 18.68], [0.46, 7.74, 19.52], [0.02, 9.4, 19.93], [-1.78, 4.27, 19.97], [0.77, 9.75, 21.55], [-2.54, 4.64, 21.59], [2.86, 6.34, 21.78], [-1.8, 3.56, 22.93], [0.03, 9.16, 23.1], [2.56, 7.32, 23.24], [0.76, 7.56, 23.54], [-4.51, 4.83, 24.38], [0.05, 6.56, 24.95], [3.29, 6.52, 24.66], [2.76, 6.03, 36.49], [0.72, 7.12, 34.16], [2.76, 6.03, 31.86], [0.6, 6.71, 27.6], [2.49, 4.76, 25.57], [-0.3, 4.94, 36.49], [-2.35, 6.02, 34.16], [-0.3, 4.94, 31.86], [-2.33, 5.89, 29.64], [-0.66, 3.96, 27.9], [-3.37, 3.84, 36.49], [-0.3, 10.4, 34.16], [-3.37, 3.84, 31.86], [-0.18, 9.42, 29.08], [-2.56, 4.52, 25.58], [-1.32, 8.22, 36.49], [1.74, 3.84, 34.16], [-1.33, 8.22, 31.86], [1.86, 4.08, 29.67], [-2.16, 7.83, 27.03], [0.72, 1.66, 36.49], [-1.32, 2.74, 34.16], [0.72, 1.66, 31.86], [2.73, 7.6, 29.31], [0.33, 1.08, 27.71]], "largest_force_eV_per_A": 0.039}, "notes_on_the_results": {"known_limit": "Against measurements of liquid metals on crystals with a gap, this method's works of separation did worse than predicting no change. They are those of ideal, clean faces, and can be many times the measured ones, above all on diamond, SiC and nitrides. ", "warnings": ["The joined cell has rearranged, moving an atom of In in In by 2.1 Å, and another search could end elsewhere.", "The crystals have begun to react or mix, and the values include that. These atoms have lost at least half of their shortest bonds to their own crystal, and are bonded to the other: 1 In of In (from In to O).", "The calculated cell of In differs in shape from its measured one by over 5%, so the fit and the strains may not be the real crystal's.", "In the joined cell, through much of the slab of In, some distances between neighbours have changed by about 0.5 Å beyond any strain, so it may no longer have the structure that is named."]}, "run_times": ["structure search with the learned potential PET-MAD and D3 (105 atoms): 230 s on 16 vCPUs (AMD EPYC).", "r²SCAN+rVV10 potentials and edges of a bulk crystal in our DFT code (10 atoms): 5 s on 16 vCPUs (AMD EPYC).", "HSE06 band edges of a bulk crystal in our DFT code (10 atoms): 33 s on 16 vCPUs (AMD EPYC).", "r²SCAN+rVV10 relaxation of a slab in our DFT code, 3 runs (25 to 105 atoms): 63 to 742 s each on 16 vCPUs (Intel Xeon).", "r²SCAN+rVV10 single point of a slab in our DFT code, 3 runs (25 to 105 atoms): 32 to 183 s each on 16 vCPUs (Intel Xeon)."]}